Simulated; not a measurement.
{"formula": "VMnB4", "space_group": "I-4m2", "property": "relaxed structure and formation energy", "method": {"name": "r²SCAN", "program": "dft", "known_error": "On magnetic metals in our tests, it missed measured formation enthalpies by 0.08 eV per atom and volumes by 2% on average. Its competing phases and elements may have used any of our builds. Put on one zero, their energies agreed within 0.13 meV per atom in nine of ten, but about one magnetic run in fifty ended in another state."}, "notes": ["A learned potential took the relaxation's first steps, and DFT finished it. No distortion of lower symmetry was looked for, except any that an order of spins or orbitals brings, so the crystal may be unstable against one.", "The hull is built from a list of measured and predicted phases of these elements, in the same method. Most of those were relaxed by a learned potential and then loosely by DFT, which in a few left the potential's cell as it was.", "In our tests the cohesive energies of 22 transition metals missed by 0.4 eV per atom on average, and a compound carries its elements' errors in proportion.", "The states at the Fermi level are averaged over about 0.1 eV.", "A label such as B1 counts that element's sites, in the structure's order.", "The formation energy is relative to bcc V, antiferromagnetic δ-Mn (lower in r²SCAN than its usual form) and α-rhombohedral B.", "r²SCAN can give a metal moments that are too large, or that the real one lacks, and can choose the wrong order."], "caution": "Some of these results are doubtful; see the notes after them.", "structure": {"cell": {"a": 2.998, "c": 10.453}, "sites": [["V", "2a", 0, 0, 0], ["Mn", "2c", 0, 0.5, 0.25], ["B", "4e", 0, 0, 0.4174], ["B", "4f", 0, 0.5, 0.6665]], "relaxed_in": "r²SCAN", "before_relaxation": {"source": "a calculated one from the Alexandria database", "space_group": "I-4m2", "cell": {"a": 2.987, "c": 10.399}, "sites": [["V", "2a", 0, 0, 0], ["Mn", "2c", 0, 0.5, 0.25], ["B", "4e", 0, 0, 0.4162], ["B", "4f", 0, 0.5, 0.668]]}}, "values": {"formation_energy_eV_per_atom": -0.497, "energy_above_hull_meV_per_atom": 72, "cohesive_energy_eV_per_atom": 5.94, "band_gap_eV": 0.0, "states_at_fermi_level_per_eV_per_atom": 0.38, "unenhanced_sommerfeld_coefficient_mJ_per_K2_per_mol_of_atoms": 0.9, "density_g_per_cm3": 5.27, "volume_Å3_per_atom": 7.83, "magnetic_order": "antiferromagnetic", "kind_of_order_is_decided_in_this_method": true, "net_moment_μB_per_formula_unit": 0.0, "dimensions_of_bonding": 3, "is_polar": false, "nearest_neighbours_Å": {"B–B": 1.73, "Mn–B": 2.29, "V–B": 2.29}, "neighbours": {"V": "12 B (8 at 2.29 and 4 at 2.30 Å), 4 V at 3.00 Å and 4 Mn at 3.01 Å", "Mn": "12 B (8 at 2.29 and 4 at 2.30 Å), 4 Mn at 3.00 Å and 4 V at 3.01 Å", "B1": "3 B (1 at 1.73 and 2 at 1.74 Å), 4 V at 2.29 Å and 2 Mn at 2.30 Å", "B2": "3 B (2 at 1.74 and 1 at 1.75 Å), 4 Mn at 2.29 Å and 2 V at 2.30 Å"}, "lowest_mixture_of_other_formulas": [{"formula": "VMnB3", "space_group": "Cmcm", "share_of_atoms": 0.556, "formation_energy_eV_per_atom": -0.674, "structure_is_by_analogy": true}, {"formula": "MnB4", "space_group": "Pnnm", "share_of_atoms": 0.278, "formation_energy_eV_per_atom": -0.236, "structure_is_from": "the Materials Project"}, {"formula": "VB2", "space_group": "P6/mmm", "share_of_atoms": 0.167, "formation_energy_eV_per_atom": -0.774, "structure_is_from": "the Materials Project"}], "energy_above_that_mixture_meV_per_atom": 72}, "notes_on_the_results": {"notes": ["Another structure of this formula, one from OQMD in space group P6/mmm, lies 48 meV per atom below the crystal. That structure has a formation energy of −0.545 eV per atom and 7.8 Å³ per atom, and is listed with 6 atoms in its primitive cell. On its own mesh of k-points, that structure's gap is zero in r²SCAN.", "A non-collinear magnetic order, of which none was calculated, is likely to be lower.", "In its magnetic order, a distortion shifts atoms by up to 0.03 Å, which is averaged out in the structure that is given."]}, "run_times": {"relaxation_and_ground_state": ["The learned potential PET-OMat, first guess at the structure, which DFT may not use (6 atoms): 11 s on 4 vCPUs (AMD EPYC).", "r²SCAN single point, 13 runs: from 9 s (6 atoms, 800 k-points, light settings) to 34 s (12 atoms, 400 k-points, spin-polarised, light settings) on 4 vCPUs (Intel Xeon), summing to 3.6 min.", "r²SCAN single point, 9 runs (spin-polarised): from 10 s (24 atoms, 288 k-points, light settings) to 47 s (12 atoms, 972 k-points) on 16 vCPUs, summing to 3.2 min.", "r²SCAN relaxation (6 atoms, 800 k-points, spin-polarised, 7 steps): 22 s on 4 vCPUs (Intel Xeon).", "r²SCAN relaxation, 3 runs (12 atoms, spin-polarised, 6 steps): from 12 s (480 k-points) to 40 s (432 k-points) on 16 vCPUs, summing to 65 s.", "r²SCAN single point with band energies (12 atoms, 972 k-points, bands at 614 k-points, spin-polarised): 75 s on 16 vCPUs (Intel Xeon).", "Together these used 1.8 vCPU-hours."]}}